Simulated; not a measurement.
{"property": "binding of a point defect to a dislocation", "host": "GaN", "host_structure": "wurtzite", "dislocation": "threading screw (c-type) dislocation", "burgers_vector": "[0001], 5.18 Å long", "line": "[0001]", "form": "a bonding that the learned potential proposed", "defect": "interstitial Be", "series": ["Interstitials at the threading screw (c-type) dislocation in GaN, by defect", "Interstitial Be at the dislocations of GaN, by dislocation"], "definition": "The defect's energy in the perfect crystal less that at its best place found at the core, each over the same cell without it, so that a positive value means attraction. The defect is defined by the atoms added and removed, and may take any shape. The main value has the Fermi level at the middle of each method's own gap, and on each side the charge that HSE06 makes stable there, among those found. The cores' own bands keep their filling.", "cell": "A periodic cell of 672 atoms, 10.4 Å long along the line, has two straight dislocations of opposite sign. Each lies 18 Å from the nearest other, and the cell was strained to cancel its mean stress, except along the line. One dislocation takes the defect.", "method": "Plane-wave PAW DFT in our DFT code, at 0 K, with no vibrations or spin–orbit coupling. Every run has a cutoff of 330 eV (the middle of its fade, and below the program's default for many elements) and Gaussian smearing of 0.01 eV. r²SCAN relaxed the structures, at its own lattice. The values in HSE06 and a dielectric-dependent r²SCAN hybrid (18.4% exact exchange, which is 1/ε∞ in r²SCAN) are single points on those. Each supercell's energy follows our DFT code's search for lower electronic states, magnetic ones included. The reference is a perfect supercell of 672 atoms with the same length along the line. Forces are under 0.02 eV/Å, at the k-point (¼, ¼, ¼). Charged cells have Kumagai and Oba's correction, with r²SCAN's static permittivity (a mean of 9.9), and the two cells are aligned by the potential at the atoms farthest from the cores. A charge counts only where our own test finds its carriers bound to the defect, and not spread through the cell or along a core. A carrier that only a hybrid's own relaxation would trap is missed.", "search": "At the core the learned potential PET-MAD made 96 relaxations, from unlike hollows and other places and from random leaps. At each charge of the main search another learned potential relaxed 76 starts. In 104 more in all, the interstitial had changed places with a near atom. DFT relaxed 18 structures: the lowest of those, and at other charges its own lowest and some with a bond opened. The perfect crystal was searched likewise, with 6 in DFT.", "known_errors": "This kind of calculation missed its small check against measurements. In Si, r²SCAN binds neutral O 44% and neutral B 90% more strongly than measured, and neutral Au 53% more weakly, though measurements average over sites. A weaker check of sites, mostly against images of nitride alloys, passed with 9 of 10: in eight cases in GaN, AlN and diamond (four from one experiment) r²SCAN puts the solute on the observed side of the core, as its size alone would, and in GaN it picks the dislocation that gathers more Al, but not the one that gathers more Mg. Binding energies in other hosts, and the charge levels, are unchecked. In 15 repeats, a cell with 1.8 times the atoms changed r²SCAN's binding by 0.025 eV (3%) on average, and by up to 0.08 eV (20%) for a charged dopant in GaAs. In 5, a longer line changed it by 0.016 eV (1%) on average. In 29 random cases, two searches from different seeds, one twice as wide and neither with exchanges of atoms, gave main values within 0.05 eV in 25. For a vacancy and an interstitial in SiC they differed by 0.6 and 0.7 eV (19 and 66%). In 6 cases the energy at some charge differed by over 0.1 eV, so the other charges and the levels are less sure. On 67 bindings in 14 semiconductors, r²SCAN in VASP differed by 0.024 eV (2%) on average, and at most by 0.18 eV (43%), for Cu in InP. That leaves out five in which VASP ended in another spin state, and those in which it gave no value. In 58 tests of r²SCAN, PBEsol and RPBE on small cells, these settings gave forces within 0.5% of those at 600 eV with the default cores.", "charge": {"at_the_core": 0, "in_the_perfect_crystal": 2}, "binding_energy_eV": {"r²SCAN": 2.98, "HSE06": 2.67, "dielectric-dependent r²SCAN hybrid": 3.06}, "agreement": "All find attraction. They span 0.39 eV, or 13% of their mean size.", "by_charge": {"+2": {"r²SCAN at the core": "2 N at 1.52–1.59 Å, 0.0 μB", "r²SCAN in the perfect crystal": "3 N at 1.67–1.68 Å, 0.0 μB", "binding_eV": {"r²SCAN": 2.42, "HSE06": 2.44}}, "+1": {"r²SCAN at the core": "2 N at 1.55–1.65 Å, 1.0 μB", "r²SCAN in the perfect crystal": "leaves electrons in a band"}, "0": {"r²SCAN at the core": "2 N at 1.48–1.51 Å, 0.0 μB", "r²SCAN in the perfect crystal": "leaves electrons in a band"}, "−2": {"r²SCAN at the core": "leaves electrons in a band", "r²SCAN in the perfect crystal": "not calculated"}}, "charge_levels": {"about": "Transitions between the charges that count, in eV above the perfect crystal's valence edge, so with no shallow, hydrogen-like ones. HSE06 has only the charges that r²SCAN makes stable in or near its gap, at the core or in the crystal. The core's are given only within the window in which the clean core stays neutral, as judged by the clean array's bands and by opening a bond to trap two carriers, with like trials of one.", "r²SCAN": {"crystal's_gap": 2.37, "in_the_perfect_crystal": "none found", "window": [1.02, 2.25], "at_the_core": "none found", "binding_eV_with_the_Fermi_level_at_the_window's_ends": [2.64, 5.1]}, "HSE06": {"crystal's_gap": 3.21, "in_the_perfect_crystal": "none found", "window": [1.36, 3.07], "at_the_core": {"+2/0": 1.49}, "binding_eV_with_the_Fermi_level_at_the_window's_ends": [2.44, 5.6]}}, "by_place": {"about": "r²SCAN's binding at each unlike place that it relaxed, with the charge +2 there and in the perfect crystal. It leaves out 4 where the defect didn't hold that charge or the other dislocation changed, which may be lower.", "columns": ["x from the core's middle (Å)", "y", "the clean site's volume (% over the crystal's)", "nearest atoms", "binding (eV)"], "rows": [[0.8, 0.0, 1.9, "2 N at 1.52–1.59 Å", 2.42], [1.5, -0.3, 0.3, "3 N at 1.55–1.88 Å", 2.32], [1.9, 2.8, 0.2, "3 N at 1.64–1.67 Å", 2.21]]}, "structures_in_r²SCAN": {"about": "Of the main states. Atoms are given in Å from the guest, with z along the line, and at the core y normal to {1-100}. The crystal's nearest neighbours are 1.95 Å apart. An interstitial's clean site is the six nearest atoms of the clean cell. A Löwdin charge depends on its basis, and suits only a comparison of the two places.", "clean_core": {"period_ang": 5.18, "in_5.18_ang_of_line": {"rings_of_3_4_5_or_7_atoms": {"4": 2, "7": 12}, "atoms_without_their_four_usual_neighbours": {"Ga bonded to 1 Ga and 3 N": 2, "N bonded to 3 Ga and 1 N": 2}}, "shortest_and_longest_bonds_ang": {"Ga–N": [1.88, 2.18], "Ga–Ga": [2.25, 2.25], "N–N": [1.48, 1.48]}, "least_and_greatest_bond_angle_deg": [73, 135]}, "at_the_core": {"ang_from_the_core's_middle": 0.4, "clean_site's_Voronoi_volume_percent_over_the_crystal's": 0.7, "electron's_potential_energy_at_the_clean_site_over_the_far_atoms'_eV": -0.3, "nearest_atoms": "2 N at 1.48–1.51 Å", "host_atoms_that_moved_over_0.3_bonds": 2, "Lowdin_charge_e": 1.59, "moment_added_to_the_cell_muB": 0.0, "atoms": ["Be 0.00 0.00 0.00", "N 1.18 -0.57 0.69", "N -1.40 0.54 0.14", "Ga -1.27 0.55 -1.81", "Ga 0.64 -0.69 -2.40", "Ga 0.86 -2.43 0.25", "Ga -1.08 2.35 0.44", "Ga 0.77 -0.77 2.65", "Ga -2.65 -0.45 1.31", "Ga 2.62 0.46 1.38", "N 2.27 0.35 -1.92", "Ga 2.20 2.17 -0.73", "N 0.50 3.12 -0.75", "N -0.76 -3.22 -0.87", "N -1.09 2.22 2.38", "N -2.75 -0.60 -2.00", "N 2.24 2.32 1.24", "Ga -2.48 -2.31 -0.79"]}, "in_the_perfect_crystal": {"nearest_atoms": "3 N at 1.67–1.68 Å", "host_atoms_that_moved_over_0.3_bonds": 0, "Lowdin_charge_e": 1.62, "moment_added_to_the_cell_muB": 0.0, "charge_correction_eV": 0.22, "atoms": ["Be 0.00 0.00 0.00", "N 1.44 0.83 0.22", "N 0.00 -1.66 0.22", "N -1.44 0.83 0.22", "Ga 1.76 -1.02 1.00", "Ga 0.00 2.04 1.00", "Ga -1.76 -1.02 0.99", "Ga 1.62 0.93 -1.81", "Ga 0.00 -1.87 -1.81", "Ga -1.62 0.93 -1.81", "N 1.60 -0.92 -2.37", "N 0.00 1.85 -2.37", "N -1.60 -0.92 -2.37", "N 1.61 -0.93 2.88", "N 0.00 1.86 2.88", "N -1.61 -0.93 2.88"]}}, "run_times": ["r²SCAN relaxation of the host alone in the dipole's cell, with a search for lower electronic states, in our DFT code (672 atoms): 733 s on 32 vCPUs (AMD EPYC).", "a search of a defect's sites and shapes, with the learned potential PET-MAD, 2 runs (672 atoms): 296 to 521 s each on 16 vCPUs (Intel Xeon).", "r²SCAN relaxation of the defect in the dipole's cell, with a search for lower electronic states, in our DFT code, 18 runs (673 atoms): 41 to 402 s each on one H100.", "relaxations with a learned potential, and not DFT, 10 runs (673 atoms): 9 to 40 s each on one shared H100.", "r²SCAN relaxation of the host after the guest has left, in the dipole's cell, with a search for lower electronic states, in our DFT code, 2 runs (672 atoms): 42 to 50 s each on one H100.", "HSE06 single point of the defect in the dipole's cell, with a search for lower electronic states, in our DFT code, 2 runs (673 atoms): 85 to 94 s each on one H100.", "HSE06 single point of the host alone in the dipole's cell, with a search for lower electronic states, in our DFT code (672 atoms): 83 s on one H200.", "r²SCAN relaxation of carriers that the clean core traps, in the dipole's cell, with a search for lower electronic states, in our DFT code, 8 runs (672 atoms): 875 to 9,835 s each on 32 vCPUs (AMD EPYC, AMD EPYC 9755, Intel Xeon).", "HSE06 single point of carriers that the clean core traps, in the dipole's cell, with a search for lower electronic states, in our DFT code (672 atoms): 83 s on one H200.", "HSE06 single point of carriers that the clean core traps, in the dipole's cell, with a search for lower electronic states, in our DFT code, which lacked memory, which ended unfinished, 2 runs: 1,740 to 2,451 s each on 60 vCPUs (AMD EPYC).", "HSE06 single point of carriers that the clean core traps, in the dipole's cell, with a search for lower electronic states, in our DFT code, 2 runs (672 atoms): 4,085 to 4,305 s each on 32 vCPUs (Intel Xeon).", "dielectric-dependent r²SCAN hybrid single point of the defect in the dipole's cell, with a search for lower electronic states, in our DFT code (673 atoms): 109 s on one H100.", "dielectric-dependent r²SCAN hybrid single point of the host alone in the dipole's cell, with a search for lower electronic states, in our DFT code (672 atoms): 111 s on one H100.", "r²SCAN relaxation of the host alone in the perfect supercell, with a search for lower electronic states, in our DFT code (672 atoms): 531 s on 32 vCPUs (AMD EPYC).", "r²SCAN relaxation of the defect in the perfect supercell, with a search for lower electronic states, in our DFT code, 6 runs (673 atoms): 38 to 109 s each on one H100.", "HSE06 single point of the defect in the perfect supercell, with a search for lower electronic states, in our DFT code (673 atoms): 83 s on one H100.", "HSE06 single point of the host alone in the perfect supercell, with a search for lower electronic states, in our DFT code (672 atoms): 81 s on one H100.", "dielectric-dependent r²SCAN hybrid single point of the defect in the perfect supercell, with a search for lower electronic states, in our DFT code (673 atoms): 107 s on one H100.", "dielectric-dependent r²SCAN hybrid single point of the host alone in the perfect supercell, with a search for lower electronic states, in our DFT code (672 atoms): 99 s on one H200."]}